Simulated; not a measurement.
{"formula": "YB5O9", "space_group": "P2_1/c", "property": "spin–orbit splittings at the band edges", "method": {"name": "r²SCAN with spin–orbit coupling", "program": "dft", "known_error": "In our tests on 11 semiconductors with no atom heavier than tellurium, r²SCAN's split-off energies were typically 5% under the measured ones (in Carrier and Wei, arXiv:cond-mat/0403409), while its gaps are usually too narrow, and its spin splittings have had only one test against measurement (Sakano et al., arXiv:1205.3005)."}, "notes": ["The bands, and so the gap, were made self-consistent with spin–orbit coupling, with no atom moved.", "The crystal has an inversion, which with time reversal keeps every level twofold, so no band's spins are split.", "Coordinates of k are in the reciprocal axes of the conventional cell.", "The remaining notes are on the crystal's structure and ground state.", "The gap in r²SCAN is typically 20 to 30% too narrow, by our tests."], "values": {"r²SCAN_gap_without_the_coupling_eV": 6.14, "r²SCAN_gap_with_the_coupling_eV": 6.14, "valence_top_at": "near k = (0.4, 0, 0.31)", "conduction_bottom_at": "zone-boundary point k = (0.5, 0, 0)", "valence_spin_splitting_meV": 0, "valence_spin_splitting_coefficient_α_eV_Å": 0, "conduction_spin_splitting_meV": 0, "conduction_spin_splitting_coefficient_α_eV_Å": 0}, "structure": {"cell": {"a": 6.317, "b": 11.37, "c": 8.007, "beta": 105.42}, "sites": [["Y", "4e", 0.2533, 0.1798, 0.1395], ["B", "4e", 0.0004, 0.5959, 0.7212], ["B", "4e", 0.2128, 0.0583, 0.4489], ["B", "4e", 0.2651, 0.7481, 0.3291], ["B", "4e", 0.2985, 0.6251, 0.5872], ["B", "4e", 0.3695, 0.0291, 0.7554], ["O", "4e", 0.0642, 0.6151, 0.5613], ["O", "4e", 0.0726, 0.6996, 0.8366], ["O", "4e", 0.0849, 0.0161, 0.2951], ["O", "4e", 0.2404, 0.0978, 0.8286], ["O", "4e", 0.2669, 0.1737, 0.4466], ["O", "4e", 0.2912, 0.5142, 0.0902], ["O", "4e", 0.3556, 0.6554, 0.4297], ["O", "4e", 0.3863, 0.7179, 0.7193], ["O", "4e", 0.4123, 0.5143, 0.6591]], "relaxed_in": "r²SCAN", "starting_structure": "a calculated one from the Materials Project"}, "ground_state": {"method": "r²SCAN", "program": "dft", "energy_above_hull_meV_per_atom": 0, "magnetic_order": "none"}, "notes_on_the_results": {"notes": ["Without the coupling, neither edge is a threefold level that lies clear of the other bands, so no split-off energy is given."]}, "run_times": {"this_property": ["r²SCAN+SOC single point with band energies (60 atoms, 20 k-points, with a search for the band edges over many further k-points): 40 s on 16 vCPUs (AMD EPYC)."]}}